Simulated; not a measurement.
{"formula": "C3H8N4O2S", "space_group": "P2_1/c", "property": "band gap", "method": {"name": "HSE06, without phonons or spin–orbit coupling, but for the values that name the coupling", "program": "dft", "known_error": "In our tests on crystals of molecules or rare-gas atoms, HSE06's gap was 2 to 4.6 eV narrower than our G₀W₀'s and 3.8 narrower than one measured band gap, though 0.3 above one edge of absorption."}, "notes": ["Coordinates of k are in the reciprocal axes of the conventional cell."], "structure": {"cell": {"a": 12.775, "b": 5.393, "c": 11.325, "beta": 115.89}, "sites": [["C", "4e", 0.0868, 0.2327, 0.0482], ["C", "4e", 0.2264, 0.6688, 0.2996], ["C", "4e", 0.3532, 0.1917, 0.9113], ["H", "4e", 0.041, 0.1452, 0.4623], ["H", "4e", 0.0882, 0.7381, 0.3433], ["H", "4e", 0.1061, 0.5534, 0.7348], ["H", "4e", 0.2147, 0.0629, 0.9357], ["H", "4e", 0.2512, 0.6052, 0.6715], ["H", "4e", 0.3108, 0.1677, 0.5514], ["H", "4e", 0.3547, 0.6474, 0.2438], ["H", "4e", 0.4285, 0.0232, 0.5401], ["O", "4e", 0.0436, 0.2037, 0.1271], ["O", "4e", 0.1802, 0.1338, 0.0587], ["N", "4e", 0.1346, 0.7081, 0.7938], ["N", "4e", 0.2616, 0.0305, 0.8818], ["N", "4e", 0.2802, 0.7386, 0.229], ["N", "4e", 0.3615, 0.1463, 0.5035], ["S", "4e", 0.4451, 0.1949, 0.8408]], "relaxed_in": "r²SCAN+rVV10", "starting_structure": "a measured one from the Crystallography Open Database"}, "values": {"band_gap_eV": 4.36, "gap_type": "direct", "valence_top_at": "zone-boundary point k = (0.5, 0, 0)", "conduction_bottom_at": "zone-boundary point k = (0.5, 0, 0)", "least_direct_gap_eV": 4.36, "band_gap_with_spin_orbit_eV": 4.36}, "ground_state": {"method": "r²SCAN+rVV10", "program": "dft", "energy_above_hull_meV_per_atom": 76, "band_gap_eV": 3.58, "magnetic_order": "none"}, "notes_on_the_results": {"notes": ["Spin–orbit coupling doesn't change the gap in r²SCAN on this structure, and so is taken not to change HSE06's."]}, "run_times": {"this_property": ["HSE06 single point with band energies (72 atoms, 12 k-points, bands at 6 k-points): 36 s on 32 vCPUs (AMD EPYC).", "r²SCAN single point, 2 runs (72 atoms): 10 s (16 k-points) and 37 s (60 k-points) on 16 vCPUs.", "r²SCAN single point with band energies, 2 runs (72 atoms, 16 k-points): 12 s (bands at 23 k-points) and 44 s (bands at 47 k-points) on 16 vCPUs (Intel Xeon).", "r²SCAN+SOC single point with band energies (72 atoms, 16 k-points, with a search for the band edges over many further k-points): 35 s on 16 vCPUs (AMD EPYC).", "Together these used 56 vCPU-minutes.", "Of these, the runs added for a study of the band edges with spin–orbit coupling (methods run: r²SCAN, r²SCAN+SOC) used 37 vCPU-minutes.", "A calculation may also rest on runs that weren't added for it."]}}